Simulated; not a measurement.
{"material": "amorphous Ta₀.₇B₀.₃O₂.₂ on 4H-SiC", "family": "amorphous insulators on GaN and silicon carbide", "design": {"channel": "4H-SiC", "host": "Ta", "guest": "B", "share": 0.3, "nitrogen": 0}, "what": "one periodic stack of amorphous Ta₀.₇B₀.₃O₂.₂ and 4H-SiC(0001), with two interfaces", "formula": "Ta21B9C120H24O78Si120", "method": "Quenched from the melt with the learned potential PET-MAD, and partly relaxed in r²SCAN with the channel's inner planes held. The barriers use this stack's line-up, HSE06 edges for the channel, and dielectric-dependent PBE0 edges for the vibrating glass. The channel is two mirrored halves, whose backs are capped with hydrogen and face each other across a gap.", "check_against_measurements": {"summary": "Barriers for holes were compared with 18 photoemission values from three groups, mostly of simple oxides on GaN. A change of insulator within one group's values was 0.63 eV off, against 1.03 eV for predicting no change, but among the metal oxides alone it was hardly better than predicting no change. Barriers for electrons failed the same check (1.6 eV off, no better than no change), and oxynitrides, the interface's own dipole and the other properties are unchecked.", "properties": {"barrier for holes": {"bar": "missed, with an error in a change of 0.63 eV, where 0.5 was allowed and predicting no change gives 1.03", "least_change_taken_as_resolved": "0.65 eV"}}, "failed": {"barrier for electrons": "an error in a change of 1.63 eV, against a bar of 0.50 and 1.60 for predicting no change"}}, "known_limit": "Against 12 measured cases on GaN and SiC, ten of this method's conduction edges were within about 0.8 eV, as often high as low. MgO's was about 3 eV too low, and that of an oxide of Al and Ti 1.5 eV too high. So a change in the barrier for electrons between insulators was no better than predicting none.", "caveats": ["By our own rule, a cell is partly crystallised if its cations' strongest Bragg peak is over half a perfect crystal's. Glassy ones have 0.15 to 0.4 of it, and some lie between.", "The hybrid's gaps of these glasses can miss those of real films by about 2 eV either way. Silica's is 9.9 eV against a measured 8.9 (Afanas'ev and Stesmans, 2000), and MgO's barriers on GaN are 2.3 eV for holes and 0.1 for electrons, against a measured 1.2 and 2.8 (Supardan and colleagues, 2019)."], "quench_ps": 13.8, "partly_crystallised": false, "strongest_bragg_peak_of_the_cations": 0.253, "barriers_ev": {"electrons": 0.441, "holes": 2.426}, "r2scan_gap_at_one_k_point_ev": 1.957, "largest_force_left_ev_angstrom": 0.106, "structure_from_learned_potential": {"lattice_angstrom": [[9.228, 5.328, 0.0], [-9.228, 5.328, 0.0], [0.0, 0.0, 44.751]], "sites_fractional": [["Si", 0.0022, 0.5067, 0.6133], ["Si", 0.1685, 0.8352, 0.6111], ["Si", 0.0027, 0.0032, 0.6127], ["Si", 0.1695, 0.3349, 0.6139], ["Si", 0.3386, 0.6744, 0.6137], ["Si", 0.3345, 0.1642, 0.6107], ["Si", 0.5037, 0.4988, 0.615], ["Si", 0.6669, 0.8364, 0.6133], ["Si", 0.5061, 0.004, 0.6101], ["Si", 0.6706, 0.3373, 0.6124], ["Si", 0.837, 0.671, 0.6121], ["Si", 0.8395, 0.1692, 0.6145], ["C", 0.17, 0.669, 0.5986], ["C", 0.3357, 0.9992, 0.597], ["C", 0.1688, 0.1691, 0.5981], ["C", 0.3374, 0.5033, 0.601], ["C", 0.5031, 0.8351, 0.5973], ["C", 0.5016, 0.334, 0.5986], ["C", 0.6672, 0.6682, 0.5999], ["C", 0.8348, 0.0016, 0.5991], ["C", 0.6746, 0.1723, 0.5987], ["C", 0.8359, 0.5038, 0.598], ["C", 0.0026, 0.8374, 0.5979], ["C", 0.0031, 0.3378, 0.5999], ["Si", 0.1673, 0.6668, 0.5563], ["Si", 0.3334, 0.9994, 0.5555], ["Si", 0.1667, 0.1672, 0.5562], ["Si", 0.3342, 0.5006, 0.5573], ["Si", 0.5004, 0.8331, 0.5559], ["Si", 0.5002, 0.3339, 0.5563], ["Si", 0.6662, 0.6667, 0.5569], ["Si", 0.8332, 0.0003, 0.5566], ["Si", 0.6689, 0.168, 0.5564], ["Si", 0.8338, 0.5005, 0.5562], ["Si", 0.0002, 0.8342, 0.556], ["Si", 0.0002, 0.334, 0.557], ["C", 0.1667, 0.5, 0.5422], ["C", 0.3333, 0.8333, 0.5422], ["C", 0.1667, 1.0, 0.5422], ["C", 0.3333, 0.3333, 0.5422], ["C", 0.5, 0.6667, 0.5422], ["C", 0.5, 0.1667, 0.5422], ["C", 0.6667, 0.5, 0.5422], ["C", 0.8333, 0.8333, 0.5422], ["C", 0.6667, 1.0, 0.5422], ["C", 0.8333, 0.3333, 0.5422], ["C", 0.0, 0.6667, 0.5422], ["C", 0.0, 0.1667, 0.5422], ["Si", 0.1667, 0.5, 0.4998], ["Si", 0.3333, 0.8333, 0.4998], ["Si", 0.1667, 1.0, 0.4998], ["Si", 0.3333, 0.3333, 0.4998], ["Si", 0.5, 0.6667, 0.4998], ["Si", 0.5, 0.1667, 0.4998], ["Si", 0.6667, 0.5, 0.4998], ["Si", 0.8333, 0.8333, 0.4998], ["Si", 0.6667, 1.0, 0.4998], ["Si", 0.8333, 0.3333, 0.4998], ["Si", 0.0, 0.6667, 0.4998], ["Si", 0.0, 0.1667, 0.4998], ["C", 0.1667, 0.6667, 0.4858], ["C", 0.3333, 0.0, 0.4858], ["C", 0.1667, 0.1667, 0.4858], ["C", 0.3333, 0.5, 0.4858], ["C", 0.5, 0.8333, 0.4858], ["C", 0.5, 0.3333, 0.4858], ["C", 0.6667, 0.6667, 0.4858], ["C", 0.8333, 0.0, 0.4858], ["C", 0.6667, 0.1667, 0.4858], ["C", 0.8333, 0.5, 0.4858], ["C", 0.0, 0.8333, 0.4858], ["C", 0.0, 0.3333, 0.4858], ["Si", 0.1667, 0.6667, 0.4436], ["Si", 0.3333, 0.0, 0.4436], ["Si", 0.1667, 0.1667, 0.4436], ["Si", 0.3333, 0.5, 0.4436], ["Si", 0.5, 0.8333, 0.4436], ["Si", 0.5, 0.3333, 0.4436], ["Si", 0.6667, 0.6667, 0.4436], ["Si", 0.8333, 0.0, 0.4436], ["Si", 0.6667, 0.1667, 0.4436], ["Si", 0.8333, 0.5, 0.4436], ["Si", 0.0, 0.8333, 0.4436], ["Si", 0.0, 0.3333, 0.4436], ["C", 1.0, 0.5, 0.4296], ["C", 0.1667, 0.8333, 0.4296], ["C", 0.0, 0.0, 0.4296], ["C", 0.1667, 0.3333, 0.4296], ["C", 0.3333, 0.6667, 0.4296], ["C", 0.3333, 0.1667, 0.4296], ["C", 0.5, 0.5, 0.4296], ["C", 0.6667, 0.8333, 0.4296], ["C", 0.5, 1.0, 0.4296], ["C", 0.6667, 0.3333, 0.4296], ["C", 0.8333, 0.6667, 0.4296], ["C", 0.8333, 0.1667, 0.4296], ["Si", 1.0, 0.5, 0.3873], ["Si", 0.1667, 0.8333, 0.3873], ["Si", 0.0, 0.0, 0.3873], ["Si", 0.1667, 0.3333, 0.3873], ["Si", 0.3333, 0.6667, 0.3873], ["Si", 0.3333, 0.1667, 0.3873], ["Si", 0.5, 0.5, 0.3873], ["Si", 0.6667, 0.8333, 0.3873], ["Si", 0.5, 1.0, 0.3873], ["Si", 0.6667, 0.3333, 0.3873], ["Si", 0.8333, 0.6667, 0.3873], ["Si", 0.8333, 0.1667, 0.3873], ["C", 0.1667, 0.6667, 0.3732], ["C", 0.3333, 0.0, 0.3732], ["C", 0.1667, 0.1667, 0.3732], ["C", 0.3333, 0.5, 0.3732], ["C", 0.5, 0.8333, 0.3732], ["C", 0.5, 0.3333, 0.3732], ["C", 0.6667, 0.6667, 0.3732], ["C", 0.8333, 0.0, 0.3732], ["C", 0.6667, 0.1667, 0.3732], ["C", 0.8333, 0.5, 0.3732], ["C", 0.0, 0.8333, 0.3732], ["C", 0.0, 0.3333, 0.3732], ["H", 0.1667, 0.6667, 0.3493], ["H", 0.3333, 0.0, 0.3493], ["H", 0.1667, 0.1667, 0.3493], ["H", 0.3333, 0.5, 0.3493], ["H", 0.5, 0.8333, 0.3493], ["H", 0.5, 0.3333, 0.3493], ["H", 0.6667, 0.6667, 0.3493], ["H", 0.8333, 0.0, 0.3493], ["H", 0.6667, 0.1667, 0.3493], ["H", 0.8333, 0.5, 0.3493], ["H", 0.0, 0.8333, 0.3493], ["H", 0.0, 0.3333, 0.3493], ["Si", 0.9993, 0.5028, 0.0012], ["Si", 0.1667, 0.8335, 0.0021], ["Si", 0.0028, 0.0036, 0.0006], ["Si", 0.1649, 0.3266, 0.999], ["Si", 0.3306, 0.6687, 0.9997], ["Si", 0.3367, 0.1671, 0.0016], ["Si", 0.5027, 0.5014, 0.9995], ["Si", 0.6624, 0.8318, 0.0004], ["Si", 0.4986, 0.9975, 0.0015], ["Si", 0.6643, 0.3315, 0.0003], ["Si", 0.8284, 0.6696, 0.9992], ["Si", 0.8276, 0.1594, 0.9999], ["C", 0.1656, 0.6663, 0.0154], ["C", 0.334, 0.9997, 0.0154], ["C", 0.1688, 0.1664, 0.015], ["C", 0.331, 0.4986, 0.0118], ["C", 0.4979, 0.8319, 0.0149], ["C", 0.5009, 0.3355, 0.0147], ["C", 0.6643, 0.6677, 0.0147], ["C", 0.8325, 0.9973, 0.0142], ["C", 0.6657, 0.1653, 0.0144], ["C", 0.8304, 0.5014, 0.0134], ["C", 0.9982, 0.8337, 0.0134], ["C", 0.9975, 0.3304, 0.0122], ["Si", 0.1668, 0.6667, 0.0568], ["Si", 0.3337, 0.0, 0.0569], ["Si", 0.1672, 0.1668, 0.0566], ["Si", 0.3329, 0.4996, 0.0553], ["Si", 0.4996, 0.8329, 0.0566], ["Si", 0.5004, 0.3342, 0.0564], ["Si", 0.6662, 0.6668, 0.0564], ["Si", 0.8331, 0.9993, 0.0563], ["Si", 0.6666, 0.1665, 0.0564], ["Si", 0.8324, 0.5005, 0.056], ["Si", 0.9992, 0.8332, 0.0561], ["Si", 0.9995, 0.3325, 0.0556], ["C", 0.1667, 0.5, 0.0702], ["C", 0.3333, 0.8333, 0.0702], ["C", 0.1667, 1.0, 0.0702], ["C", 0.3333, 0.3333, 0.0702], ["C", 0.5, 0.6667, 0.0702], ["C", 0.5, 0.1667, 0.0702], ["C", 0.6667, 0.5, 0.0702], ["C", 0.8333, 0.8333, 0.0702], ["C", 0.6667, 1.0, 0.0702], ["C", 0.8333, 0.3333, 0.0702], ["C", 0.0, 0.6667, 0.0702], ["C", 0.0, 0.1667, 0.0702], ["Si", 0.1667, 0.5, 0.1125], ["Si", 0.3333, 0.8333, 0.1125], ["Si", 0.1667, 1.0, 0.1125], ["Si", 0.3333, 0.3333, 0.1125], ["Si", 0.5, 0.6667, 0.1125], ["Si", 0.5, 0.1667, 0.1125], ["Si", 0.6667, 0.5, 0.1125], ["Si", 0.8333, 0.8333, 0.1125], ["Si", 0.6667, 1.0, 0.1125], ["Si", 0.8333, 0.3333, 0.1125], ["Si", 0.0, 0.6667, 0.1125], ["Si", 0.0, 0.1667, 0.1125], ["C", 0.1667, 0.6667, 0.1266], ["C", 0.3333, 0.0, 0.1266], ["C", 0.1667, 0.1667, 0.1266], ["C", 0.3333, 0.5, 0.1266], ["C", 0.5, 0.8333, 0.1266], ["C", 0.5, 0.3333, 0.1266], ["C", 0.6667, 0.6667, 0.1266], ["C", 0.8333, 0.0, 0.1266], ["C", 0.6667, 0.1667, 0.1266], ["C", 0.8333, 0.5, 0.1266], ["C", 0.0, 0.8333, 0.1266], ["C", 0.0, 0.3333, 0.1266], ["Si", 0.1667, 0.6667, 0.1688], ["Si", 0.3333, 0.0, 0.1688], ["Si", 0.1667, 0.1667, 0.1688], ["Si", 0.3333, 0.5, 0.1688], ["Si", 0.5, 0.8333, 0.1688], ["Si", 0.5, 0.3333, 0.1688], ["Si", 0.6667, 0.6667, 0.1688], ["Si", 0.8333, 0.0, 0.1688], ["Si", 0.6667, 0.1667, 0.1688], ["Si", 0.8333, 0.5, 0.1688], ["Si", 0.0, 0.8333, 0.1688], ["Si", 0.0, 0.3333, 0.1688], ["C", 1.0, 0.5, 0.1827], ["C", 0.1667, 0.8333, 0.1827], ["C", 0.0, 0.0, 0.1827], ["C", 0.1667, 0.3333, 0.1827], ["C", 0.3333, 0.6667, 0.1827], ["C", 0.3333, 0.1667, 0.1827], ["C", 0.5, 0.5, 0.1827], ["C", 0.6667, 0.8333, 0.1827], ["C", 0.5, 1.0, 0.1827], ["C", 0.6667, 0.3333, 0.1827], ["C", 0.8333, 0.6667, 0.1827], ["C", 0.8333, 0.1667, 0.1827], ["Si", 1.0, 0.5, 0.2251], ["Si", 0.1667, 0.8333, 0.2251], ["Si", 0.0, 0.0, 0.2251], ["Si", 0.1667, 0.3333, 0.2251], ["Si", 0.3333, 0.6667, 0.2251], ["Si", 0.3333, 0.1667, 0.2251], ["Si", 0.5, 0.5, 0.2251], ["Si", 0.6667, 0.8333, 0.2251], ["Si", 0.5, 1.0, 0.2251], ["Si", 0.6667, 0.3333, 0.2251], ["Si", 0.8333, 0.6667, 0.2251], ["Si", 0.8333, 0.1667, 0.2251], ["C", 0.1667, 0.6667, 0.2391], ["C", 0.3333, 0.0, 0.2391], ["C", 0.1667, 0.1667, 0.2391], ["C", 0.3333, 0.5, 0.2391], ["C", 0.5, 0.8333, 0.2391], ["C", 0.5, 0.3333, 0.2391], ["C", 0.6667, 0.6667, 0.2391], ["C", 0.8333, 0.0, 0.2391], ["C", 0.6667, 0.1667, 0.2391], ["C", 0.8333, 0.5, 0.2391], ["C", 0.0, 0.8333, 0.2391], ["C", 0.0, 0.3333, 0.2391], ["H", 0.1667, 0.6667, 0.2631], ["H", 0.3333, 0.0, 0.2631], ["H", 0.1667, 0.1667, 0.2631], ["H", 0.3333, 0.5, 0.2631], ["H", 0.5, 0.8333, 0.2631], ["H", 0.5, 0.3333, 0.2631], ["H", 0.6667, 0.6667, 0.2631], ["H", 0.8333, 0.0, 0.2631], ["H", 0.6667, 0.1667, 0.2631], ["H", 0.8333, 0.5, 0.2631], ["H", 0.0, 0.8333, 0.2631], ["H", 0.0, 0.3333, 0.2631], ["Ta", 0.104, 0.0438, 0.7313], ["O", 0.8502, 0.6785, 0.6482], ["O", 0.618, 0.7267, 0.8172], ["O", 0.1566, 0.8344, 0.6481], ["O", 0.3643, 0.4331, 0.8091], ["Ta", 0.4934, 0.0748, 0.7215], ["O", 0.3433, 0.6578, 0.878], ["O", 0.1817, 0.8413, 0.9659], ["O", 0.8803, 0.2906, 0.845], ["Ta", 0.0161, 0.1691, 0.6761], ["O", 0.919, 0.5822, 0.9222], ["O", 0.7508, 0.0211, 0.822], ["O", 0.2838, 0.0372, 0.7247], ["O", 0.483, 0.8395, 0.9142], ["Ta", 0.4452, 0.7507, 0.7507], ["O", 0.6334, 0.1276, 0.9182], ["O", 0.0243, 0.8802, 0.7574], ["O", 0.0661, 0.34, 0.7804], ["O", 0.9712, 0.9797, 0.8603], ["O", 0.6201, 0.0288, 0.7017], ["O", 0.4643, 0.2138, 0.8522], ["O", 0.5016, 0.2302, 0.6954], ["O", 0.6726, 0.3505, 0.6485], ["Ta", 0.5096, 0.8627, 0.6732], ["O", 0.104, 0.4494, 0.8822], ["O", 0.8032, 0.1212, 0.9637], ["O", 0.6804, 0.5587, 0.9004], ["O", 0.0032, 0.5335, 0.6495], ["Ta", 0.6071, 0.3851, 0.8738], ["B", 0.4358, 0.7, 0.9015], ["Ta", 0.7726, 0.8961, 0.7958], ["Ta", 0.4949, 0.1807, 0.9364], ["O", 0.4961, 0.9922, 0.9643], ["Ta", 0.6887, 0.9968, 0.9323], ["O", 0.3717, 0.7562, 0.7974], ["Ta", 0.2417, 0.7844, 0.8168], ["O", 0.5262, 0.5148, 0.9632], ["O", 0.3332, 0.9716, 0.8334], ["B", 0.7582, 0.2944, 0.7606], ["O", 0.7751, 0.2544, 0.7885], ["B", 0.9457, 0.4889, 0.9384], ["O", 0.5197, 0.007, 0.6458], ["B", 0.5621, 0.5191, 0.7468], ["O", 0.4834, 0.3005, 0.9084], ["O", 0.8782, 0.401, 0.7466], ["B", 0.2021, 0.5783, 0.8692], ["O", 0.1601, 0.3189, 0.6502], ["B", 0.1013, 0.1606, 0.9483], ["O", 0.636, 0.4918, 0.8376], ["Ta", 0.9063, 0.2136, 0.8091], ["Ta", 0.9597, 0.974, 0.8987], ["O", 0.7598, 0.36, 0.8818], ["O", 0.2492, 0.5893, 0.7506], ["O", 0.1601, 0.7227, 0.9096], ["O", 0.1123, 0.1471, 0.9184], ["B", 0.3599, 0.1153, 0.8332], ["Ta", 0.2392, 0.9992, 0.6779], ["O", 0.0074, 0.5295, 0.9657], ["Ta", 0.1924, 0.2567, 0.798], ["O", 0.7988, 0.53, 0.6958], ["O", 0.0848, 0.2444, 0.8315], ["B", 0.0246, 0.7117, 0.9124], ["Ta", 0.6577, 0.6501, 0.9336], ["O", 0.1607, 0.6365, 0.8462], ["O", 0.3285, 0.1361, 0.6465], ["O", 0.8642, 0.1663, 0.6513], ["O", 0.8538, 0.1069, 0.901], ["O", 0.1868, 0.1472, 0.6921], ["O", 0.354, 0.1688, 0.9656], ["O", 0.3255, 0.6915, 0.9638], ["O", 0.6499, 0.3134, 0.9641], ["O", 0.8602, 0.7663, 0.7967], ["O", 0.7571, 0.8555, 0.9151], ["O", 0.9443, 0.0503, 0.7132], ["O", 0.0083, 0.016, 0.6493], ["O", 0.6552, 0.8748, 0.7641], ["O", 0.9585, 0.0666, 0.7886], ["O", 0.6267, 0.2212, 0.7475], ["O", 0.2784, 0.1478, 0.8149], ["O", 0.5155, 0.4858, 0.6519], ["O", 0.5539, 0.4905, 0.7178], ["Ta", 0.3074, 0.8302, 0.9374], ["O", 0.8093, 0.6825, 0.9631], ["O", 0.1554, 0.2927, 0.9626], ["Ta", 0.5637, 0.5428, 0.8039], ["O", 0.4722, 0.7445, 0.7099], ["O", 0.6231, 0.4747, 0.7696], ["O", 0.0724, 0.6028, 0.7081], ["O", 0.6491, 0.8298, 0.9636], ["B", 0.986, 0.7999, 0.7825], ["Ta", 0.6039, 0.4198, 0.6811], ["O", 0.6516, 0.8426, 0.6502], ["O", 0.0634, 0.3308, 0.706], ["O", 0.4277, 0.9182, 0.7502], ["Ta", 0.9774, 0.6594, 0.6772], ["O", 0.916, 0.3611, 0.9272], ["O", 0.5058, 0.5973, 0.7611], ["O", 0.0824, 0.76, 0.7947], ["O", 0.3461, 0.0056, 0.9194], ["O", 0.0033, 0.8243, 0.9073], ["O", 0.4808, 0.6189, 0.9148], ["Ta", 0.0684, 0.4618, 0.7331], ["O", 0.2003, 0.2027, 0.7567], ["Ta", 0.9069, 0.3012, 0.8865], ["O", 0.3576, 0.9179, 0.6895], ["O", 0.3558, 0.7037, 0.65], ["O", 0.0514, 0.8531, 0.6957], ["O", 0.0193, 0.0306, 0.9641]]}, "structure_after_r2scan": {"lattice_angstrom": [[9.228, 5.328, 0.0], [-9.228, 5.328, 0.0], [0.0, 0.0, 44.751]], "sites_fractional": [["Si", 0.0013, 0.5047, 0.6129], ["Si", 0.167, 0.8335, 0.611], ["Si", 0.0015, 0.0006, 0.6118], ["Si", 0.1681, 0.3324, 0.6135], ["Si", 0.3375, 0.6733, 0.6132], ["Si", 0.3337, 0.1626, 0.6106], ["Si", 0.503, 0.4969, 0.6143], ["Si", 0.666, 0.8347, 0.6128], ["Si", 0.5053, 0.0027, 0.6098], ["Si", 0.6695, 0.3349, 0.6117], ["Si", 0.8367, 0.6691, 0.6122], ["Si", 0.838, 0.167, 0.6135], ["C", 0.169, 0.6676, 0.5985], ["C", 0.3349, 0.9978, 0.5971], ["C", 0.1684, 0.1675, 0.598], ["C", 0.3363, 0.5018, 0.6011], ["C", 0.5023, 0.834, 0.597], ["C", 0.5005, 0.332, 0.5982], ["C", 0.6671, 0.6669, 0.5999], ["C", 0.8338, 0.9996, 0.5987], ["C", 0.6733, 0.1704, 0.5983], ["C", 0.835, 0.5018, 0.5979], ["C", 0.0017, 0.8352, 0.5977], ["C", 0.0025, 0.3364, 0.5997], ["Si", 0.1672, 0.6667, 0.5563], ["Si", 0.3332, 0.999, 0.5555], ["Si", 0.1668, 0.1669, 0.5561], ["Si", 0.334, 0.5003, 0.5572], ["Si", 0.5002, 0.8329, 0.5557], ["Si", 0.5, 0.3334, 0.5562], ["Si", 0.6664, 0.6666, 0.5568], ["Si", 0.8329, 0.9997, 0.5564], ["Si", 0.6687, 0.1677, 0.5561], ["Si", 0.8337, 0.5003, 0.5561], ["Si", 0.0001, 0.8337, 0.5559], ["Si", 0.0001, 0.3339, 0.5569], ["C", 0.1667, 0.5, 0.5422], ["C", 0.3333, 0.8333, 0.5422], ["C", 0.1667, 1.0, 0.5422], ["C", 0.3333, 0.3333, 0.5422], ["C", 0.5, 0.6667, 0.5422], ["C", 0.5, 0.1667, 0.5422], ["C", 0.6667, 0.5, 0.5422], ["C", 0.8333, 0.8333, 0.5422], ["C", 0.6667, 1.0, 0.5422], ["C", 0.8333, 0.3333, 0.5422], ["C", 0.0, 0.6667, 0.5422], ["C", 0.0, 0.1667, 0.5422], ["Si", 0.1667, 0.5, 0.4998], ["Si", 0.3333, 0.8333, 0.4998], ["Si", 0.1667, 1.0, 0.4998], ["Si", 0.3333, 0.3333, 0.4998], ["Si", 0.5, 0.6667, 0.4998], ["Si", 0.5, 0.1667, 0.4998], ["Si", 0.6667, 0.5, 0.4998], ["Si", 0.8333, 0.8333, 0.4998], ["Si", 0.6667, 1.0, 0.4998], ["Si", 0.8333, 0.3333, 0.4998], ["Si", 0.0, 0.6667, 0.4998], ["Si", 0.0, 0.1667, 0.4998], ["C", 0.1667, 0.6667, 0.4858], ["C", 0.3333, 0.0, 0.4858], ["C", 0.1667, 0.1667, 0.4858], ["C", 0.3333, 0.5, 0.4858], ["C", 0.5, 0.8333, 0.4858], ["C", 0.5, 0.3333, 0.4858], ["C", 0.6667, 0.6667, 0.4858], ["C", 0.8333, 0.0, 0.4858], ["C", 0.6667, 0.1667, 0.4858], ["C", 0.8333, 0.5, 0.4858], ["C", 0.0, 0.8333, 0.4858], ["C", 0.0, 0.3333, 0.4858], ["Si", 0.1667, 0.6667, 0.4436], ["Si", 0.3333, 0.0, 0.4436], ["Si", 0.1667, 0.1667, 0.4436], ["Si", 0.3333, 0.5, 0.4436], ["Si", 0.5, 0.8333, 0.4436], ["Si", 0.5, 0.3333, 0.4436], ["Si", 0.6667, 0.6667, 0.4436], ["Si", 0.8333, 0.0, 0.4436], ["Si", 0.6667, 0.1667, 0.4436], ["Si", 0.8333, 0.5, 0.4436], ["Si", 0.0, 0.8333, 0.4436], ["Si", 0.0, 0.3333, 0.4436], ["C", 1.0, 0.5, 0.4296], ["C", 0.1667, 0.8333, 0.4296], ["C", 0.0, 0.0, 0.4296], ["C", 0.1667, 0.3333, 0.4296], ["C", 0.3333, 0.6667, 0.4296], ["C", 0.3333, 0.1667, 0.4296], ["C", 0.5, 0.5, 0.4296], ["C", 0.6667, 0.8333, 0.4296], ["C", 0.5, 1.0, 0.4296], ["C", 0.6667, 0.3333, 0.4296], ["C", 0.8333, 0.6667, 0.4296], ["C", 0.8333, 0.1667, 0.4296], ["Si", 1.0, 0.5, 0.3873], ["Si", 0.1667, 0.8333, 0.3873], ["Si", 0.0, 0.0, 0.3873], ["Si", 0.1667, 0.3333, 0.3873], ["Si", 0.3333, 0.6667, 0.3873], ["Si", 0.3333, 0.1667, 0.3873], ["Si", 0.5, 0.5, 0.3873], ["Si", 0.6667, 0.8333, 0.3873], ["Si", 0.5, 1.0, 0.3873], ["Si", 0.6667, 0.3333, 0.3873], ["Si", 0.8333, 0.6667, 0.3873], ["Si", 0.8333, 0.1667, 0.3873], ["C", 0.1667, 0.6667, 0.3732], ["C", 0.3333, 0.0, 0.3732], ["C", 0.1667, 0.1667, 0.3732], ["C", 0.3333, 0.5, 0.3732], ["C", 0.5, 0.8333, 0.3732], ["C", 0.5, 0.3333, 0.3732], ["C", 0.6667, 0.6667, 0.3732], ["C", 0.8333, 0.0, 0.3732], ["C", 0.6667, 0.1667, 0.3732], ["C", 0.8333, 0.5, 0.3732], ["C", 0.0, 0.8333, 0.3732], ["C", 0.0, 0.3333, 0.3732], ["H", 0.1667, 0.6667, 0.3493], ["H", 0.3333, 0.0, 0.3493], ["H", 0.1667, 0.1667, 0.3493], ["H", 0.3333, 0.5, 0.3493], ["H", 0.5, 0.8333, 0.3493], ["H", 0.5, 0.3333, 0.3493], ["H", 0.6667, 0.6667, 0.3493], ["H", 0.8333, 0.0, 0.3493], ["H", 0.6667, 0.1667, 0.3493], ["H", 0.8333, 0.5, 0.3493], ["H", 0.0, 0.8333, 0.3493], ["H", 0.0, 0.3333, 0.3493], ["Si", 0.9983, 0.5037, 0.0005], ["Si", 0.1651, 0.8334, 0.0019], ["Si", 0.001, 0.0026, 0.0003], ["Si", 0.1635, 0.326, 0.9986], ["Si", 0.3289, 0.668, 0.9995], ["Si", 0.3351, 0.1659, 0.0012], ["Si", 0.5006, 0.4996, 0.9996], ["Si", 0.6602, 0.8294, 0.0007], ["Si", 0.4979, 0.9969, 0.0011], ["Si", 0.663, 0.3304, 0.0], ["Si", 0.8273, 0.6686, 0.999], ["Si", 0.8254, 0.1578, 0.9998], ["C", 0.1643, 0.666, 0.0152], ["C", 0.3332, 0.9991, 0.015], ["C", 0.1676, 0.1657, 0.0147], ["C", 0.3297, 0.498, 0.0115], ["C", 0.4966, 0.8314, 0.0146], ["C", 0.4993, 0.3339, 0.0145], ["C", 0.6629, 0.666, 0.0147], ["C", 0.8311, 0.9961, 0.0141], ["C", 0.6643, 0.1646, 0.0142], ["C", 0.8291, 0.5003, 0.0131], ["C", 0.9969, 0.8331, 0.0132], ["C", 0.9961, 0.3305, 0.0115], ["Si", 0.1666, 0.6666, 0.0567], ["Si", 0.3337, 0.9999, 0.0567], ["Si", 0.1671, 0.1666, 0.0564], ["Si", 0.3325, 0.4995, 0.0553], ["Si", 0.4992, 0.8328, 0.0565], ["Si", 0.5001, 0.3338, 0.0563], ["Si", 0.666, 0.6665, 0.0564], ["Si", 0.8328, 0.9989, 0.0562], ["Si", 0.6662, 0.1662, 0.0563], ["Si", 0.8321, 0.5002, 0.0558], ["Si", 0.9989, 0.8331, 0.056], ["Si", 0.9992, 0.3325, 0.0554], ["C", 0.1667, 0.5, 0.0702], ["C", 0.3333, 0.8333, 0.0702], ["C", 0.1667, 1.0, 0.0702], ["C", 0.3333, 0.3333, 0.0702], ["C", 0.5, 0.6667, 0.0702], ["C", 0.5, 0.1667, 0.0702], ["C", 0.6667, 0.5, 0.0702], ["C", 0.8333, 0.8333, 0.0702], ["C", 0.6667, 1.0, 0.0702], ["C", 0.8333, 0.3333, 0.0702], ["C", 0.0, 0.6667, 0.0702], ["C", 0.0, 0.1667, 0.0702], ["Si", 0.1667, 0.5, 0.1125], ["Si", 0.3333, 0.8333, 0.1125], ["Si", 0.1667, 1.0, 0.1125], ["Si", 0.3333, 0.3333, 0.1125], ["Si", 0.5, 0.6667, 0.1125], ["Si", 0.5, 0.1667, 0.1125], ["Si", 0.6667, 0.5, 0.1125], ["Si", 0.8333, 0.8333, 0.1125], ["Si", 0.6667, 1.0, 0.1125], ["Si", 0.8333, 0.3333, 0.1125], ["Si", 0.0, 0.6667, 0.1125], ["Si", 0.0, 0.1667, 0.1125], ["C", 0.1667, 0.6667, 0.1266], ["C", 0.3333, 0.0, 0.1266], ["C", 0.1667, 0.1667, 0.1266], ["C", 0.3333, 0.5, 0.1266], ["C", 0.5, 0.8333, 0.1266], ["C", 0.5, 0.3333, 0.1266], ["C", 0.6667, 0.6667, 0.1266], ["C", 0.8333, 0.0, 0.1266], ["C", 0.6667, 0.1667, 0.1266], ["C", 0.8333, 0.5, 0.1266], ["C", 0.0, 0.8333, 0.1266], ["C", 0.0, 0.3333, 0.1266], ["Si", 0.1667, 0.6667, 0.1688], ["Si", 0.3333, 0.0, 0.1688], ["Si", 0.1667, 0.1667, 0.1688], ["Si", 0.3333, 0.5, 0.1688], ["Si", 0.5, 0.8333, 0.1688], ["Si", 0.5, 0.3333, 0.1688], ["Si", 0.6667, 0.6667, 0.1688], ["Si", 0.8333, 0.0, 0.1688], ["Si", 0.6667, 0.1667, 0.1688], ["Si", 0.8333, 0.5, 0.1688], ["Si", 0.0, 0.8333, 0.1688], ["Si", 0.0, 0.3333, 0.1688], ["C", 1.0, 0.5, 0.1827], ["C", 0.1667, 0.8333, 0.1827], ["C", 0.0, 0.0, 0.1827], ["C", 0.1667, 0.3333, 0.1827], ["C", 0.3333, 0.6667, 0.1827], ["C", 0.3333, 0.1667, 0.1827], ["C", 0.5, 0.5, 0.1827], ["C", 0.6667, 0.8333, 0.1827], ["C", 0.5, 1.0, 0.1827], ["C", 0.6667, 0.3333, 0.1827], ["C", 0.8333, 0.6667, 0.1827], ["C", 0.8333, 0.1667, 0.1827], ["Si", 1.0, 0.5, 0.2251], ["Si", 0.1667, 0.8333, 0.2251], ["Si", 0.0, 0.0, 0.2251], ["Si", 0.1667, 0.3333, 0.2251], ["Si", 0.3333, 0.6667, 0.2251], ["Si", 0.3333, 0.1667, 0.2251], ["Si", 0.5, 0.5, 0.2251], ["Si", 0.6667, 0.8333, 0.2251], ["Si", 0.5, 1.0, 0.2251], ["Si", 0.6667, 0.3333, 0.2251], ["Si", 0.8333, 0.6667, 0.2251], ["Si", 0.8333, 0.1667, 0.2251], ["C", 0.1667, 0.6667, 0.2391], ["C", 0.3333, 0.0, 0.2391], ["C", 0.1667, 0.1667, 0.2391], ["C", 0.3333, 0.5, 0.2391], ["C", 0.5, 0.8333, 0.2391], ["C", 0.5, 0.3333, 0.2391], ["C", 0.6667, 0.6667, 0.2391], ["C", 0.8333, 0.0, 0.2391], ["C", 0.6667, 0.1667, 0.2391], ["C", 0.8333, 0.5, 0.2391], ["C", 0.0, 0.8333, 0.2391], ["C", 0.0, 0.3333, 0.2391], ["H", 0.1667, 0.6667, 0.2631], ["H", 0.3333, 0.0, 0.2631], ["H", 0.1667, 0.1667, 0.2631], ["H", 0.3333, 0.5, 0.2631], ["H", 0.5, 0.8333, 0.2631], ["H", 0.5, 0.3333, 0.2631], ["H", 0.6667, 0.6667, 0.2631], ["H", 0.8333, 0.0, 0.2631], ["H", 0.6667, 0.1667, 0.2631], ["H", 0.8333, 0.5, 0.2631], ["H", 0.0, 0.8333, 0.2631], ["H", 0.0, 0.3333, 0.2631], ["Ta", 0.0845, 0.0195, 0.7301], ["O", 0.8508, 0.6742, 0.6483], ["O", 0.5835, 0.7246, 0.8141], ["O", 0.1549, 0.8324, 0.6482], ["O", 0.3708, 0.4187, 0.8012], ["Ta", 0.4871, 0.0688, 0.7232], ["O", 0.3097, 0.625, 0.8827], ["O", 0.1798, 0.8461, 0.9656], ["O", 0.8504, 0.225, 0.85], ["Ta", 0.0092, 0.1609, 0.6749], ["O", 0.9096, 0.5779, 0.921], ["O", 0.7018, 0.0298, 0.8126], ["O", 0.2761, 0.0314, 0.7251], ["O", 0.4716, 0.8316, 0.9132], ["Ta", 0.4258, 0.7337, 0.7486], ["O", 0.6383, 0.131, 0.9156], ["O", 0.9915, 0.8627, 0.7585], ["O", 0.0334, 0.3221, 0.7736], ["O", 0.9593, 0.9926, 0.8609], ["O", 0.6133, 0.0247, 0.7027], ["O", 0.4407, 0.2144, 0.8511], ["O", 0.5014, 0.2244, 0.6963], ["O", 0.6691, 0.3423, 0.6479], ["Ta", 0.508, 0.8619, 0.6727], ["O", 0.0581, 0.4386, 0.8826], ["O", 0.7946, 0.1136, 0.9639], ["O", 0.6701, 0.5556, 0.8996], ["O", 0.0022, 0.529, 0.6493], ["Ta", 0.5884, 0.3856, 0.8725], ["B", 0.4178, 0.6861, 0.9031], ["Ta", 0.7368, 0.8945, 0.7943], ["Ta", 0.4942, 0.1791, 0.9363], ["O", 0.4974, 0.992, 0.9631], ["Ta", 0.6782, 0.9866, 0.9333], ["O", 0.3254, 0.7426, 0.7957], ["Ta", 0.2094, 0.7766, 0.8183], ["O", 0.5223, 0.5088, 0.9632], ["O", 0.3096, 0.969, 0.8327], ["B", 0.745, 0.2976, 0.7632], ["O", 0.783, 0.3003, 0.7928], ["B", 0.9363, 0.4884, 0.9389], ["O", 0.5207, 0.0068, 0.6456], ["B", 0.5631, 0.519, 0.744], ["O", 0.4767, 0.2949, 0.9083], ["O", 0.8512, 0.3823, 0.7435], ["B", 0.1704, 0.5658, 0.8723], ["O", 0.1558, 0.3114, 0.6499], ["B", 0.1005, 0.1596, 0.9482], ["O", 0.623, 0.4974, 0.8369], ["Ta", 0.8886, 0.2135, 0.8085], ["Ta", 0.9526, 0.9757, 0.8993], ["O", 0.7419, 0.3586, 0.8771], ["O", 0.2399, 0.5659, 0.748], ["O", 0.1509, 0.7241, 0.9097], ["O", 0.1122, 0.1451, 0.9181], ["B", 0.3321, 0.1096, 0.8342], ["Ta", 0.2369, 0.9972, 0.6777], ["O", 0.0081, 0.5403, 0.9651], ["Ta", 0.1828, 0.2551, 0.7963], ["O", 0.7924, 0.5227, 0.6949], ["O", 0.0871, 0.2961, 0.8261], ["B", 0.0138, 0.7094, 0.9117], ["Ta", 0.6524, 0.6456, 0.9341], ["O", 0.1465, 0.6388, 0.8493], ["O", 0.3278, 0.1355, 0.6466], ["O", 0.8601, 0.1608, 0.6504], ["O", 0.8458, 0.0978, 0.9052], ["O", 0.1781, 0.1385, 0.6925], ["O", 0.3518, 0.1656, 0.9649], ["O", 0.322, 0.6905, 0.9635], ["O", 0.6483, 0.3121, 0.9637], ["O", 0.809, 0.7389, 0.7944], ["O", 0.7479, 0.8492, 0.9155], ["O", 0.9315, 0.0312, 0.7111], ["O", 0.0056, 0.0098, 0.6484], ["O", 0.6438, 0.8759, 0.7596], ["O", 0.9366, 0.0619, 0.7939], ["O", 0.6095, 0.1999, 0.7532], ["O", 0.2403, 0.1364, 0.8173], ["O", 0.5135, 0.4806, 0.651], ["O", 0.5455, 0.487, 0.7153], ["Ta", 0.2997, 0.8271, 0.9373], ["O", 0.8078, 0.6814, 0.9627], ["O", 0.1545, 0.2918, 0.9622], ["Ta", 0.5746, 0.5524, 0.8005], ["O", 0.46, 0.7348, 0.7085], ["O", 0.6258, 0.4747, 0.7662], ["O", 0.0579, 0.5881, 0.7093], ["O", 0.6416, 0.8216, 0.9637], ["B", 0.9456, 0.7792, 0.7833], ["Ta", 0.5999, 0.4121, 0.68], ["O", 0.649, 0.841, 0.6498], ["O", 0.0429, 0.3139, 0.7052], ["O", 0.4063, 0.8983, 0.7483], ["Ta", 0.9758, 0.6501, 0.6778], ["O", 0.8947, 0.3545, 0.9301], ["O", 0.5138, 0.6034, 0.7583], ["O", 0.0393, 0.7449, 0.7982], ["O", 0.3485, 0.0039, 0.9185], ["O", 0.9916, 0.8195, 0.9046], ["O", 0.4756, 0.6146, 0.9155], ["Ta", 0.0469, 0.4353, 0.7343], ["O", 0.1689, 0.1772, 0.7569], ["Ta", 0.8649, 0.2811, 0.8897], ["O", 0.3561, 0.9189, 0.6891], ["O", 0.354, 0.7051, 0.6495], ["O", 0.0486, 0.8473, 0.6963], ["O", 0.0165, 0.0288, 0.9636]]}, "definitions": "The barrier for holes is the channel's valence edge less the insulator's, and that for electrons is the insulator's conduction edge less the channel's. By our own rule, the glass's valence edge passes over one filled level for every 20 anions, which in oxides usually puts it 0.2 to 0.7 eV under the highest, and with nitrogen can put it further. Its conduction edge passes over up to as many empty levels that are spread over fewer than ten atoms.", "run_times": ["r²SCAN and HSE06 on the channel's crystal (8 atoms): 8 s on 16 vCPUs (Intel Xeon).", "melt, quench and vibrations of the glass with PET-MAD, 6 runs (96 atoms): 1,229 to 2,830 s each on 4 vCPUs (AMD EPYC, Intel Xeon).", "r²SCAN relaxation of the glass in the DFT code, 6 runs (96 atoms): 150 to 1,438 s each on 16 vCPUs (AMD EPYC, Intel Xeon).", "levels of the glass in the DFT code, once with HSE06 and twice with dielectric-dependent PBE0, 6 runs (96 atoms): 156 to 413 s each on 16 vCPUs (AMD EPYC, Intel Xeon).", "melt and quench of the insulator on the channel with PET-MAD, 10 runs (276 atoms): 571 to 1,566 s each on 16 vCPUs (AMD EPYC, Intel Xeon).", "r²SCAN relaxation of the stack in the DFT code, 10 runs (372 atoms): 154 to 785 s each on 16 vCPUs (AMD EPYC, Intel Xeon)."]}